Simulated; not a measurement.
{"material": "amorphous As₃₅Se₄₅S₂₀", "family": "selector and phase-change alloys", "design": {"base": "Se", "second": "As", "second_percent": 35, "third": "S", "third_percent": 20, "fourth": null, "fourth_percent": 0}, "nominal_atomic_percent": {"As": 35.0, "S": 20.0, "Se": 45.0}, "method": "One cell of this glass, which learned potentials quenched from the melt and DFT then relaxed. One cell's values scatter about the glass's. The melts were cooled under a load, which was chosen to bring six trial glasses near their measured densities. So fast a quench leaves more disorder than a real glass has, and the composition may really crystallise or unmix. VASP then calculated the cells in r²SCAN+rVV10 at one k-point, without spin. A cell counts as relaxed if no force is over 0.15 eV/Å. A learned potential proposes how the ions follow a strain or a field, and directions in which it slides are pinned. That can leave one cell's modulus a fifth too high. The moduli are Voigt's averages, an upper bound. Neighbours are counted within 0.4 Å of the sum of their covalent radii but not across four-membered rings, and their means are over the atoms. The mean bond length averages each kind of bond's median. The formation energy is from the elements' crystals and molecules, whose runs had their own cutoff and k-meshes, with no correction. The electrons' responses are plain r²SCAN's. The spectrum is of independent electrons on a finer mesh, with the empty bands raised by HSE06's shift. Tauc's line is fitted where α is 100,000 to 400,000 per cm. The index is at 1550 nm, from that spectrum alone. The index leaves out the defects' absorption, below the Tauc gap or under 0.25 eV in r²SCAN. A nearly gapless cell's index can be a fifth from the others'.", "check_against_measurements": {"summary": "Against measurements on chalcogenide films and glasses, this method's mean error, and its root-mean-square error in a change, were: density 3% low and 4% (32 cases, and 1 with no value); Young's modulus 14% low and 20% (32 cases); index 7% high and 11% (18 cases); dielectric constant κ 4% high and 24% (8 cases, and 2 with no value); Tauc gap 22% low and 29% (27 cases). Over amorphous materials of all sorts, they were 1% high and 2% for 50 bond lengths, and 1% high and 13% for 53 coordination numbers. Between like materials the Tauc gap did no better than predicting no change. There were too few cases to judge dielectric constant κ. No formation energy or thermal conductivity was compared.", "properties": {"density": {"bar": "met", "least_change_taken_as_resolved": "10%"}, "Young's modulus": {"bar": "missed, with an error in a change of 20%, against a bar of 13% and 44% for predicting no change", "least_change_taken_as_resolved": "22%"}, "refractive index": {"bar": "missed, with an error in a change of 11%, against a bar of 3.5% and 22% for predicting no change", "least_change_taken_as_resolved": "13%"}, "mean bond length": {"bar": "missed, with an error in a change of 2.7% among films, against a bar of 2% and 22% for predicting no change", "least_change_taken_as_resolved": "4%"}, "mean coordination number": {"bar": "missed, with an error in a change of 13% (15% among films), against a bar of 10% and 69% for predicting no change", "least_change_taken_as_resolved": "17%"}}, "failed": {"Tauc gap, between like materials": "an error in a change of 29%, against a bar of 9% and 24% for predicting no change"}}, "atoms_in_the_cell": {"As": 34, "S": 20, "Se": 44}, "density_g_per_cm3": 3.964, "youngs_modulus_gpa": 14.945, "mean_coordination": 2.347, "mean_bond_length_angstrom": 2.369, "formation_energy_ev_per_atom": -0.042, "bulk_modulus_gpa": 11.644, "shear_modulus_gpa": 5.81, "failures": [], "structure_from_the_learned_potential": {"cubic_cell_side_angstrom": 14.023, "positions_angstrom": {"As": [[5.476, 9.325, 6.008], [7.549, 1.091, 9.199], [13.727, 1.071, 3.211], [13.154, 6.331, 0.806], [1.912, 1.476, 10.131], [6.783, 12.564, 2.761], [9.637, 13.275, 10.736], [3.8, 7.549, 8.953], [3.84, 0.292, 3.087], [11.519, 9.851, 7.509], [1.962, 1.209, 6.06], [13.523, 8.457, 12.353], [2.94, 8.182, 3.778], [13.749, 7.744, 6.311], [4.31, 3.784, 10.952], [11.944, 11.773, 0.276], [8.733, 10.5, 13.537], [13.042, 0.98, 13.856], [11.194, 3.36, 9.244], [4.129, 6.726, 0.897], [13.084, 3.2, 5.591], [0.932, 12.352, 11.381], [1.391, 12.73, 0.766], [8.847, 11.02, 5.977], [10.538, 3.474, 0.137], [1.574, 5.184, 8.218], [10.065, 4.958, 3.397], [1.024, 11.774, 7.72], [5.211, 10.591, 13.693], [6.796, 13.884, 6.255], [5.978, 12.31, 11.024], [8.3, 7.379, 5.201], [10.347, 5.913, 6.874], [4.295, 3.424, 1.813]], "S": [[9.828, 4.103, 5.548], [13.868, 8.864, 4.313], [8.072, 0.832, 11.378], [2.779, 1.703, 1.663], [4.856, 9.35, 3.812], [11.858, 7.458, 11.137], [9.095, 8.462, 12.587], [4.097, 6.714, 12.633], [12.715, 3.027, 0.672], [12.687, 8.507, 0.443], [5.79, 12.472, 4.786], [3.851, 5.429, 8.138], [10.364, 8.841, 10.999], [1.581, 9.933, 4.306], [7.05, 9.555, 0.644], [11.963, 1.494, 4.523], [6.972, 5.432, 13.676], [6.116, 12.624, 13.269], [0.193, 2.054, 7.236], [6.163, 6.758, 12.344]], "Se": [[8.283, 9.524, 4.144], [6.08, 0.727, 2.137], [6.154, 7.046, 6.277], [0.966, 13.575, 4.638], [4.982, 2.476, 12.895], [8.625, 0.76, 5.011], [8.127, 11.432, 10.328], [1.43, 7.321, 9.412], [2.705, 13.522, 7.654], [10.939, 13.992, 0.377], [11.206, 11.393, 5.724], [7.656, 3.477, 8.778], [6.346, 3.626, 4.839], [5.204, 10.03, 11.324], [12.288, 5.234, 8.216], [1.953, 3.578, 11.382], [5.571, 1.958, 6.358], [3.3, 8.981, 7.044], [10.201, 10.668, 1.527], [13.531, 11.798, 2.092], [0.737, 3.156, 3.846], [1.669, 10.933, 13.202], [12.583, 3.611, 11.185], [2.549, 4.953, 1.223], [2.567, 8.475, 1.387], [0.409, 6.269, 12.735], [9.247, 4.369, 10.251], [4.259, 4.344, 4.073], [1.899, 10.848, 9.769], [2.691, 13.936, 11.808], [9.722, 0.243, 8.526], [7.933, 6.122, 3.192], [9.063, 13.009, 3.538], [13.15, 13.092, 8.482], [9.265, 3.059, 2.174], [11.617, 7.18, 5.265], [3.327, 12.139, 2.063], [4.13, 2.02, 9.311], [1.18, 5.851, 5.885], [12.854, 1.271, 11.422], [7.139, 3.389, 12.805], [9.2, 9.335, 7.746], [11.961, 11.336, 9.484], [10.824, 5.845, 0.249]]}}, "structure_relaxed_by_dft": {"cubic_cell_side_angstrom": 14.08, "positions_angstrom": {"As": [[5.486, 9.346, 6.023], [7.463, 1.064, 9.192], [13.872, 1.034, 3.244], [13.298, 6.303, 0.777], [1.958, 1.499, 10.216], [6.907, 12.668, 2.704], [9.642, 13.388, 10.756], [3.701, 7.55, 8.917], [3.939, 0.278, 3.14], [11.556, 9.88, 7.697], [1.976, 1.21, 6.147], [13.643, 8.498, 12.442], [2.953, 8.211, 3.793], [13.693, 7.777, 6.127], [4.314, 3.819, 10.998], [12.007, 11.891, 0.319], [8.811, 10.58, 13.664], [13.085, 0.967, 13.78], [11.252, 3.42, 9.136], [4.123, 6.664, 0.942], [13.106, 3.099, 5.661], [0.957, 12.453, 11.488], [1.433, 12.815, 0.835], [8.891, 11.042, 6.052], [10.679, 3.479, 0.151], [1.409, 5.264, 8.235], [10.198, 4.964, 3.446], [1.038, 11.856, 7.805], [5.251, 10.645, 13.804], [6.795, 13.954, 6.193], [6.014, 12.342, 11.07], [8.301, 7.392, 5.215], [10.289, 5.963, 6.871], [4.284, 3.373, 1.814]], "S": [[9.869, 4.098, 5.555], [13.899, 8.64, 4.025], [7.973, 0.795, 11.384], [2.771, 1.654, 1.735], [4.851, 9.42, 3.827], [11.915, 7.528, 11.299], [9.14, 8.561, 12.674], [4.21, 6.767, 12.743], [12.89, 3.013, 0.562], [12.9, 8.501, 0.528], [5.842, 12.516, 4.677], [3.692, 5.461, 8.049], [10.452, 8.934, 11.122], [1.436, 9.866, 4.221], [7.111, 9.666, 0.717], [12.071, 1.377, 4.562], [7.0, 5.39, 13.885], [6.12, 12.676, 13.322], [0.183, 1.974, 7.336], [6.295, 6.812, 12.604]], "Se": [[8.279, 9.571, 4.201], [6.131, 0.786, 2.125], [6.126, 7.04, 6.239], [1.041, 13.604, 4.708], [5.084, 2.476, 12.871], [8.578, 0.855, 4.947], [8.164, 11.474, 10.413], [1.301, 7.454, 9.316], [2.746, 13.589, 7.732], [10.969, 0.03, 0.354], [11.276, 11.393, 5.853], [7.616, 3.461, 8.77], [6.365, 3.644, 4.808], [5.216, 10.064, 11.443], [12.251, 5.472, 8.281], [2.001, 3.533, 11.56], [5.652, 2.008, 6.377], [3.282, 9.027, 7.025], [10.312, 10.738, 1.568], [13.578, 11.88, 2.135], [0.759, 3.138, 3.972], [1.664, 11.025, 13.31], [12.61, 3.662, 11.104], [2.543, 4.873, 1.117], [2.593, 8.438, 1.393], [0.472, 6.286, 12.731], [9.272, 4.177, 10.264], [4.263, 4.324, 4.053], [1.859, 10.905, 9.862], [2.76, 13.984, 11.863], [9.693, 0.28, 8.542], [8.071, 6.17, 3.159], [9.165, 13.122, 3.593], [13.17, 13.176, 8.502], [9.446, 3.048, 2.204], [11.447, 7.347, 5.282], [3.324, 12.174, 2.157], [4.127, 2.096, 9.301], [1.033, 5.867, 5.859], [13.012, 1.352, 11.347], [7.232, 3.428, 12.858], [9.212, 9.354, 7.806], [11.982, 11.478, 9.602], [10.954, 5.863, 0.257]]}}, "run_times": ["melt and quench on a learned NEP in LAMMPS, and an anneal on PET-MAD-S 1.6, 6 runs (98 to 102 atoms): 1,254 to 1,806 s each on 4 vCPUs (AMD EPYC).", "r²SCAN+rVV10 relaxation in VASP, 6 runs (98 to 102 atoms): 497 to 2,151 s each on 16 vCPUs (AMD EPYC).", "r²SCAN response to a field in VASP, 4 runs (98 to 102 atoms): 1,956 to 2,791 s each on 16 vCPUs (AMD EPYC).", "r²SCAN+rVV10 force constants in VASP, 4 runs (98 to 102 atoms): 728 to 1,399 s each on 16 vCPUs (AMD EPYC).", "r²SCAN+rVV10 elastic constants in VASP, 6 runs (98 to 102 atoms): 788 to 1,705 s each on 16 vCPUs (AMD EPYC, Intel Xeon).", "HSE06 levels in VASP, 4 runs (98 to 102 atoms): 197 to 268 s each on 16 vCPUs (AMD EPYC).", "r²SCAN optical spectrum in VASP, 4 runs (98 to 102 atoms): 378 to 904 s each on 16 vCPUs (AMD EPYC, Intel Xeon)."]}